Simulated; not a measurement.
{"material": "amorphous In₆₆Sn₂₀Mg₁₄ oxide", "nominal_atomic_percent": {"In": 26.09, "Mg": 5.53, "O": 60.47, "Sn": 7.91}, "how_its_cells_were_made": "The learned potential PET-MAD-S 1.6 cooled 6 melts of about 100 atoms (starting temperature 3000 to 4100 K) at 66 to 91 K/ps, with its pressure corrected to DFT's, to 45% of their starting temperature, and then to 300 K in a few ps. VASP, in r²SCAN+rVV10 without spin, then relaxed each glass's atoms and volume at 0 K. Springs kept the hot anions from pairing. So fast a quench leaves more disorder than a real glass has, and the composition may really crystallise or unmix.", "cell": "Number 1 of 6. One cell's values scatter about the glass's.", "atoms_in_the_cell": {"In": 26, "Mg": 6, "O": 61, "Sn": 8}, "structure": {"method": "A learned potential's quench, last relaxed in r²SCAN+rVV10 by our DFT code.", "cubic_cell_side_angstrom": 10.819, "positions_angstrom": {"In": [[4.8, 2.8, 8.12], [6.27, 5.47, 6.72], [8.85, 8.11, 2.67], [2.0, 4.61, 10.79], [1.27, 1.73, 1.36], [8.8, 8.85, 9.68], [7.02, 0.77, 9.32], [10.28, 2.3, 3.97], [5.4, 0.05, 6.15], [8.2, 2.32, 6.67], [3.35, 9.78, 2.93], [5.65, 2.69, 4.29], [4.75, 1.89, 1.21], [0.87, 9.56, 0.38], [8.26, 0.55, 1.68], [2.05, 4.15, 3.92], [5.67, 8.19, 8.17], [1.51, 7.1, 2.54], [9.56, 2.55, 10.11], [5.91, 8.83, 1.14], [5.89, 8.0, 4.58], [10.51, 0.02, 7.71], [0.41, 9.9, 4.13], [7.4, 3.63, 1.51], [2.27, 1.49, 6.25], [3.78, 10.57, 9.45]], "Mg": [[3.21, 7.65, 10.55], [0.95, 6.69, 5.38], [1.94, 2.08, 9.34], [8.74, 7.65, 6.45], [10.28, 4.95, 1.96], [2.89, 8.92, 6.1]], "O": [[1.26, 5.39, 8.66], [1.59, 8.26, 9.65], [1.36, 2.33, 4.7], [9.19, 4.12, 8.36], [5.49, 4.07, 0.82], [7.98, 9.34, 0.87], [8.91, 1.37, 8.47], [7.56, 6.56, 5.23], [6.51, 1.88, 2.43], [1.76, 4.78, 6.08], [4.2, 6.67, 8.84], [9.65, 3.7, 5.58], [1.35, 10.4, 6.24], [5.1, 1.33, 9.99], [10.29, 10.27, 9.8], [10.74, 8.73, 2.11], [9.49, 0.7, 5.97], [6.98, 9.27, 6.12], [6.41, 4.66, 3.29], [4.35, 9.52, 4.74], [10.09, 1.28, 1.0], [1.8, 8.35, 4.35], [7.22, 9.3, 3.36], [10.31, 6.28, 6.77], [2.04, 0.34, 10.45], [9.44, 0.38, 3.44], [4.45, 4.38, 6.7], [9.53, 8.73, 4.77], [4.75, 8.84, 10.21], [8.86, 3.5, 3.03], [4.8, 10.58, 1.69], [2.6, 8.54, 1.4], [0.68, 3.08, 10.34], [0.85, 5.93, 0.95], [9.66, 6.96, 9.73], [3.24, 1.4, 8.09], [6.98, 1.1, 5.04], [2.05, 7.35, 6.98], [4.25, 1.66, 5.49], [6.41, 4.38, 8.76], [7.46, 6.82, 7.93], [3.73, 5.93, 0.63], [3.53, 4.16, 9.21], [6.7, 6.49, 10.57], [8.72, 6.1, 2.62], [0.38, 5.74, 3.78], [7.04, 3.81, 5.65], [9.92, 8.76, 7.66], [7.06, 9.59, 8.95], [4.02, 3.45, 3.13], [5.43, 7.33, 2.58], [8.85, 4.43, 0.24], [6.33, 1.55, 7.51], [4.27, 9.69, 7.54], [0.67, 3.39, 2.46], [1.65, 0.16, 2.79], [7.67, 1.88, 0.12], [2.95, 2.7, 0.62], [5.0, 7.13, 6.31], [3.11, 5.95, 3.48], [0.73, 2.35, 7.64]], "Sn": [[8.21, 10.34, 4.88], [0.42, 7.31, 8.37], [5.13, 5.3, 10.07], [0.05, 4.26, 7.18], [8.25, 4.96, 4.27], [8.19, 5.57, 9.47], [3.05, 5.61, 7.49], [4.69, 5.35, 2.43]]}}, "density": {"method": "The volume that VASP's r²SCAN+rVV10 gave after the learned potential's quench.", "known_error": "It was 4% from the measured density (root mean square) in 45 oxide glasses and dense films.", "g_per_cm3": 6.63}, "thermal_conductivity": {"method": "Calculated by the harmonic theory of Allen and Feldman, in r²SCAN+rVV10 without spin, by our plane-wave PAW DFT code. That relaxed the cell's atoms again at its volume, to 0.003 eV/Å, and found its force constants by perturbation theory, at 500 eV and Γ. They were interpolated to 4×4×4 wavevectors, with the long-ranged forces of the Born charges. A mode's diffusivity sums its couplings to the others by the heat flux, and we gave that sum's delta function a Gaussian's standard deviation of 1.1 meV, which is four spacings of the lower half of the modes. The modes have Bose–Einstein statistics, and the structure is frozen at every temperature. Anharmonicity, the long free paths of sound waves, any electrons' heat and a film's interfaces are left out.", "known_error": "It usually reads low, and it failed its check on films. For about 55 bulk oxide glasses at room temperature, it gave a median 0.8 of the measured value, and 0.65 to 1.1 for eight in ten. About a quarter of those were measured as diffusivities, which we multiplied by our own heat capacities. For 19 oxide and nitride films the median was 0.8 too, but that range was 0.5 to 1.6, and it predicted the changes between one laboratory's films no better than assuming none. In–Zn and In–Ga–Zn oxides read 0.45 to 0.75, and no oxide of Hf or Zr could be checked. Other temperatures are nearly unchecked, and the cold values can be much lower still, as Si₃N₄'s was at 100 K.", "at_300_k_w_per_m_k": 0.82, "along_x_y_and_z_at_300_k_w_per_m_k": [0.854, 0.793, 0.812], "by_temperature_w_per_m_k": {"100 K": 0.437, "150 K": 0.587, "200 K": 0.694, "250 K": 0.768, "300 K": 0.82, "400 K": 0.881, "500 K": 0.915, "600 K": 0.934}}, "dielectric_response": {"method": "Perturbation theory in r²SCAN+rVV10 by our DFT code, on a shifted 2×2×2 mesh, with the ions' part from the harmonic modes at Γ. One soft mode can dominate that part in a cell.", "known_error": "These weren't themselves checked against measurements. In 356 oxide cells both constants were a median 2% above those of a method in VASP, whose static constant erred by about 25% against measured oxides. That one was 1.6 to 1.8 times too high for five of nine films with much La or Zr, and only 0.4 to 0.6 of the four highest measured constants, those of Nb₂O₅, SrTa₂O₆, LaLuO₃ and a bismuth borate.", "electronic_dielectric_constant": 4.41, "static_dielectric_constant": 16.0, "mean_born_charges_e": {"In": 3.28, "Mg": 2.13, "O": -2.14, "Sn": 4.02}}, "run_times": ["r²SCAN+rVV10 relaxation, perturbation theory with a field and Allen–Feldman sums in our DFT code (101 atoms): 735 s on 16 vCPUs (AMD EPYC)."]}